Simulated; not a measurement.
{"formula": "Ag2HgSnSeS3", "space_group": "Cm", "property": "refractive index and optical absorption", "method": {"name": "r²SCAN+rVV10 by independent particles, moved to HSE06's gap, without excitons, local fields, phonons or spin–orbit coupling", "program": "dft", "known_error": "In our tests on 54 crystals with direct gaps over 1.2 eV, it missed the refractive index measured below the gap by 3% on average, while Abbe numbers were about a quarter too high, and absorption near the edge was often only half the measured."}, "notes": ["The onsets share the error of HSE06's gap. In our tests on 80 compounds of Cu or Ag, HSE06 missed the measured gap by 0.35 eV on average, and was usually too narrow.", "The remaining notes are on the crystal's structure and ground state.", "The ground state's two gaps alone don't show whether spin–orbit coupling has inverted the bands.", "r²SCAN+rVV10 puts Cu's and Ag's filled d levels too high, so such a compound's gap is typically 0.6 to 1.1 eV too narrow, and can close."], "caution": "Some of these results are doubtful; see the notes after them.", "values": {"refractive_index_at_long_wavelengths": 2.85, "electronic_permittivity": 8.1, "refractive_index_at_589_nm": 2.91, "refractive_index_at_589_nm_by_polarisation": {"along b": 2.81, "along a": 2.88, "perpendicular to the ab plane": 3.02}, "birefringence_at_long_wavelengths": 0.057, "birefringence_at_589_nm": 0.214, "abbe_number": null, "onset_of_direct_absorption_at_1_per_μm_eV": 0.85, "onset_above_band_gap_eV": 0.04, "onset_of_direct_absorption_at_10_per_μm_eV": 2.13, "direct_absorption_at_589_nm_per_μm": 9.6, "efficiency_of_an_ideal_solar_cell_0.5_μm_thick_by_direct_absorption_percent": 25.2}, "structure": {"cell": {"a": 8.246, "b": 8.095, "c": 7.248, "beta": 124.23}, "sites": [["Ag", "4b", 0, 0.2254, 0], ["Hg", "2a", 0.466, 0, 0.4846], ["Sn", "2a", 0.9735, 0, 0.4836], ["Se", "2a", 0.3462, 0, 0.7523], ["S", "2a", 0.8483, 0, 0.7147], ["S", "4b", 0.3643, 0.2616, 0.2386]], "relaxed_in": "r²SCAN+rVV10", "starting_structure": "a calculated one from the Open Quantum Materials Database"}, "ground_state": {"method": "r²SCAN+rVV10", "program": "dft", "energy_above_hull_meV_per_atom": 31, "magnetic_order": "none"}, "notes_on_the_results": {"notes": ["Every transition is moved up by 0.62 eV, which makes the least direct gap 0.81 eV, as in HSE06. That is also its band gap.", "The transition across r²SCAN+rVV10's least direct gap, at Γ, is allowed: its Kane energy 2|p|²/m is 1.4 eV, as a mean over polarisations. Another strong transition lies only 0.08 eV higher, and isn't counted.", "Some polarisation reaches 1 per μm at 0.81 eV, and at 1.07 eV all of them do, a spread of 0.27 eV.", "Up to 8 eV, the mean ε₂, smoothed, has a peak of 6.8 at 5.8 eV.", "Light of 589 nm lies above the direct gap, so the index there is the real part of a complex one, which we haven't tested and which can change fast with the wavelength. The mean index rises by 0.0179 from 656 to 486 nm, for an Abbe number of 106.6, which doesn't count, since the crystal absorbs at or near those wavelengths.", "Sunlight (AM1.5G) offers 54.0 mA/cm² above the band gap of 0.81 eV, of which a film 500 nm thick on a mirror, with no reflection at its front, absorbs 52.4. With only the radiative loss of a perfect absorber with that gap, a film's efficiency would be 25.2%. That is as uncertain as the absorption near the edge.", "The shift exceeds the gap that it corrects, so the strength of the absorption near the edge is uncertain. If p, d or f levels of Hg form a band edge, spin–orbit coupling mixes them, which can shrink the spread between polarisations."]}, "run_times": {"this_property": ["HSE06 single point with band energies, 2 runs (8 atoms, 75 k-points): 48 s (bands at 1 k-point) and 81 s (bands at 5 k-points) on 16 vCPUs (AMD EPYC).", "HSE06 single point (8 atoms, 75 k-points): 53 s on 16 vCPUs (AMD EPYC).", "r²SCAN+rVV10 single point with independent-particle optics, 2 runs (8 atoms, 144 k-points): 40 s (1 k-point for the optics, 11 empty bands) and 7.5 min (37 empty bands) on 4 vCPUs (AMD EPYC).", "Together these used 81 vCPU-minutes."]}}